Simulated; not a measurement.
{"formula": "AgMgGaTe3", "space_group": "Cm", "property": "phonon spectrum", "method": {"name": "harmonic phonons by finite displacements in r²SCAN+rVV10", "program": "The DFT code for the forces and phonopy 4.13 for the dynamical matrices, with our own scripts for the force constants, their interpolation and the sums", "known_error": "In our tests of r²SCAN on insulators without moments, the highest optical frequency at Γ, without any longitudinal shift, was typically 1.3% from the measured one (91 crystals) and the entropy at 298 K 1.2% (62), with nine in ten within about 6 and 4%, but one soft polar mode was 30% too low. Those tests had phonopy's usual interpolation, and not this one, which hasn't been tested against measurement. It's least sure for the softest sound waves, which it can make too stiff or too soft, and so for the displacements, above all in layers, chains or molecules."}, "notes": ["The force constants are from frozen waves at 14 distinct wavevectors, on a superlattice that is at least 12 Å across.", "The LO–TO splitting is from Born charges and ε∞ found by perturbation theory with r²SCAN.", "The optical frequencies at Γ are without the shift of the longitudinal modes.", "The sums over the modes are given whether or not the crystal survives to each temperature, and leave out anharmonicity and thermal expansion.", "An instability between the calculated wavevectors could be missed, as could a weak one to a uniform strain.", "The Debye temperature is that of a Debye spectrum with the same mean frequency, and can lie far from the usual one, which rests on the sound waves.", "Wavevectors q are in the reciprocal axes of the conventional cell.", "The values leave out spin–orbit coupling.", "The remaining notes are on the crystal's structure and ground state.", "r²SCAN+rVV10 puts Cu's and Ag's filled d levels too high, so such a compound's gap is typically 0.6 to 1.1 eV too narrow, and can close."], "values": {"has_imaginary_modes": false, "highest_frequency_cm-1": 284, "optical_frequencies_at_gamma_cm-1": [29, 55, 58, 68, 109, 122, 125, 135, 139, 158, 204, 222, 239, 250, 269], "highest_longitudinal_frequency_at_gamma_cm-1": 284, "frequencies_at_zone_boundary_cm-1": {"q = (1, 0, 0)": [18, 33, 36, 40, 49, 57, 75, 88, 124, 128, 135, 138, 158, 207, 231, 250, 251, 277], "q = (0, 0, 1/2)": [23, 32, 37, 38, 47, 54, 80, 100, 116, 128, 135, 140, 159, 211, 227, 250, 250, 275], "q = (1, 0, 1/2)": [24, 30, 35, 38, 48, 53, 86, 92, 116, 131, 135, 140, 159, 211, 227, 246, 250, 281], "q = (1/2, 1/2, 1/2)": [29, 32, 43, 59, 64, 66, 107, 115, 123, 126, 135, 146, 173, 186, 222, 242, 258, 266], "q = (1/2, 1/2, 0)": [32, 34, 45, 55, 63, 68, 102, 108, 125, 129, 132, 147, 173, 187, 223, 246, 260, 266]}, "dispersion_cm-1": {"(ζ, 0, 0)": {"ζ = 0": [0, 0, 0, 29, 55, 58, 68, 109, 124, 125, 135, 139, 158, 206, 225, 250, 252, 275], "ζ = 1/4*": [7, 13, 22, 30, 55, 57, 66, 108, 123, 126, 135, 139, 158, 206, 226, 250, 252, 275], "ζ = 1/2": [13, 24, 30, 41, 53, 55, 63, 103, 123, 127, 135, 139, 158, 206, 228, 250, 252, 276], "ζ = 3/4*": [17, 32, 32, 42, 50, 59, 66, 95, 123, 128, 135, 138, 158, 207, 230, 250, 251, 277], "ζ = 1": [18, 33, 36, 40, 49, 57, 75, 88, 124, 128, 135, 138, 158, 207, 231, 250, 251, 277]}, "(0, ζ, 0)": {"ζ = 0": [0, 0, 0, 29, 55, 58, 68, 109, 122, 125, 137, 139, 174, 204, 222, 239, 262, 269], "ζ = 1/4*": [22, 34, 38, 53, 64, 66, 76, 114, 121, 126, 130, 144, 177, 193, 221, 241, 261, 265], "ζ = 1/2": [32, 34, 44, 52, 62, 69, 101, 114, 120, 130, 133, 147, 173, 187, 223, 246, 260, 266], "ζ = 3/4*": [31, 34, 41, 50, 54, 70, 92, 99, 119, 129, 131, 143, 171, 194, 225, 248, 260, 268], "ζ = 1": [18, 33, 36, 40, 49, 57, 75, 88, 124, 128, 135, 138, 158, 207, 231, 250, 251, 277]}, "(0, 0, ζ)": {"ζ = 0": [0, 0, 0, 29, 55, 58, 68, 110, 123, 127, 135, 139, 158, 205, 225, 249, 250, 276], "ζ = 1/8*": [11, 13, 25, 30, 55, 57, 65, 110, 121, 126, 135, 140, 158, 206, 226, 249, 250, 276], "ζ = 1/4*": [20, 25, 31, 45, 52, 53, 62, 110, 118, 125, 135, 141, 159, 208, 227, 249, 250, 276], "ζ = 3/8*": [23, 32, 35, 40, 49, 55, 71, 105, 117, 127, 135, 141, 159, 210, 227, 249, 250, 275], "ζ = 1/2": [23, 32, 37, 38, 47, 54, 80, 100, 116, 128, 135, 140, 159, 211, 227, 250, 250, 275]}}, "density_of_states": {"bin_width_cm-1": 20, "percent_of_modes": [1, 14, 12, 8, 3, 10, 15, 4, 5, 4, 2, 6, 10, 6, 0]}, "mean_frequency_cm-1": 131, "mean_frequency_by_element_cm-1": {"Ag": 80, "Mg": 231, "Ga": 156, "Te": 105}, "debye_temperature_of_the_mean_frequency_K": 250, "widest_gap_cm-1": 11, "branch_groups": [{"branches": 12, "range_cm-1": [0, 147], "kinetic_energy_percent": {"Te": 64, "Ag": 25}}, {"branches": 1, "range_cm-1": [158, 177], "kinetic_energy_percent": {"Ga": 63, "Te": 36}}, {"branches": 1, "range_cm-1": [186, 211], "kinetic_energy_percent": {"Ga": 66, "Te": 34}}, {"branches": 1, "range_cm-1": [221, 231], "kinetic_energy_percent": {"Ga": 67, "Te": 30}}, {"branches": 3, "range_cm-1": [239, 284], "kinetic_energy_percent": {"Mg": 85, "Te": 12}}], "zero_point_energy_meV_per_atom": 24.3, "vibrational_free_energy_meV_per_atom": {"50 K": 23, "100 K": 15, "200 K": -12, "298 K": -51, "600 K": -214, "1000 K": -490}, "vibrational_entropy_J_per_K_mol_atoms": {"50 K": 8.7, "100 K": 18.9, "200 K": 33.3, "298 K": 42.6, "600 K": 59.7, "1000 K": 72.3}, "isochoric_heat_capacity_J_per_K_mol_atoms": {"50 K": 11.2, "100 K": 18.2, "200 K": 22.7, "298 K": 23.9, "600 K": 24.7, "1000 K": 24.8}, "isochoric_specific_heat_at_298_K_J_per_g_K": 0.245, "mean_on_site_force_constant_N_per_m": {"Ag": 53, "Mg": 83, "Ga": 119, "Te": 110}, "rms_displacement_along_one_axis_at_298_K_Å": {"Ag": 0.179, "Mg": 0.145, "Ga": 0.127, "Te": 0.131}, "rms_displacement_along_one_axis_at_0_K_Å": {"Ag": 0.054, "Mg": 0.064, "Ga": 0.048, "Te": 0.043}, "rms_displacement_by_axis_at_298_K_Å": {"Ag": {"a": 0.175, "b": 0.186, "c": 0.173}, "Mg": {"a": 0.145, "b": 0.148, "c": 0.14}, "Ga": {"a": 0.127, "b": 0.128, "c": 0.127}, "Te": {"a": 0.129, "b": 0.136, "c": 0.127}}}, "structure": {"cell": {"a": 14.784, "b": 4.408, "c": 6.409, "beta": 115.9}, "sites": [["Ag", "2a", 0, 0, 0], ["Mg", "2a", 0.328, 0, 0.3292], ["Ga", "2a", 0.6594, 0, 0.6423], ["Te", "2a", 0.1619, 0, 0.8896], ["Te", "2a", 0.4988, 0, 0.2574], ["Te", "2a", 0.8239, 0, 0.5852]], "relaxed_in": "r²SCAN+rVV10", "starting_structure": "a calculated one, made by putting other elements into a structure from the Materials Project or the Crystallography Open Database and relaxing it with the learned potential PET-OMat"}, "ground_state": {"method": "r²SCAN+rVV10", "program": "dft", "energy_above_hull_meV_per_atom": 31, "magnetic_order": "none"}, "notes_on_the_results": {"notes": ["For the interpolation, each force constant, apart from the dipoles' part, which is summed by Ewald's method, is shared among its pair's periodic images, with weights that fall as the seventh power of their distance, and the shares are then adjusted to meet Born and Huang's conditions of rotational invariance and zero stress. That leaves the modes at the superlattice's own wavevectors as they were calculated.", "The zone's boundary is listed only where a wave doubles the cell. The softest mode there has 55% of its kinetic energy on Te and 37% on Ag, and moves the atoms mostly along b. Ag moves furthest.", "The dispersion's lines are in the reciprocal axes of the conventional cell, and run from Γ up to the wave that doubles the primitive cell. A point with * is interpolated, which is least sure for the lowest branches, and can make a real mode imaginary, or an imaginary one real. At ζ = 0 the longitudinal modes have their shift for that direction."]}, "run_times": {"this_property": ["r²SCAN+rVV10 single point, 79 runs: from 17 s (6 atoms, 384 k-points) to 82 s (12 atoms, 192 k-points) on 16 vCPUs (AMD EPYC), summing to 41 min.", "r²SCAN+rVV10 single point, 132 runs: from 23 s (12 atoms, 192 k-points) to 4.0 min (24 atoms, 96 k-points) on 16 vCPUs, summing to 3.9 h.", "r²SCAN DFPT permittivity and Born charges with their ground state (6 atoms, 192 k-points, further k-points of its own for the field's response): 47 s on 16 vCPUs (AMD EPYC).", "phonopy, phonon spectrum and thermal properties from given force constants (6 atoms): 3 s on 4 vCPUs (AMD EPYC).", "phonopy, phonon spectrum and thermal properties from given force constants (6 atoms): 5 s on 1 vCPU (Intel Xeon).", "phonopy, phonon density of states from given force constants (6 atoms): 2 s on 1 vCPU (Intel Xeon).", "phonopy, phonon dispersion from given force constants (6 atoms): 1 s on 1 vCPU (Intel Xeon).", "Together these used 74 vCPU-hours."]}}